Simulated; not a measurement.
{"formula": "Ca3Pt2Zn2As4", "space_group": "P-3m1", "property": "orbital make-up of the electronic states", "method": {"name": "r²SCAN, with Löwdin's projections of the states", "program": "our DFT code", "known_error": "In our tests on 61 crystals, our DFT code and VASP agreed within 0.05 eV on a centre and 1 point on a share nine times in ten, but another choice of orbitals often changes a share by 10 to 60% of itself, and typically moves a centre by 0.1 eV, or by 0.3 for an early metal's d and 0.7 for a metal's p."}, "notes": ["Our DFT code projects the states on free atoms' orbitals, made orthogonal by Löwdin's method, and our own script averages over energy, so counts and shares are approximate.", "A shell's centre is the mean energy of the middle 80% of its filled states, over all its element's atoms, and its marks are the means around their 10% and 90% points. Its count includes its share of the bonds, so a formally empty shell has one too.", "In our tests against measurement (in arXiv:1505.05245 and arXiv:2007.11150), r²SCAN put the d states of Zn and Cd 1.6 to 3.2 eV too high.", "Energies are from the Fermi level, and states are counted down to −12 eV, or −17 for Zn 3d, As 4s and As 4p. A shell may have gaps between its marks, so its centre is a mean and needn't be a level. Weight in a distant band can pull a mark far out, and the centre too.", "Densities of states are of both spins, and are converged to about 5%, except beside narrow peaks and in dips. Those at the Fermi level are averaged over about 0.1 eV, so beside a steep edge they take in its tail.", "The rest of the states lies in shells that aren't named, such as most elements' outer s, or in no orbital, as between the atoms. Most metals' empty p shells aren't projected on, so their neighbours' counts and shares take in part of that weight.", "The empty d shell of Ca is projected on for the shares, and not for the counts.", "The d shell of Ca is wide enough to take in part of the neighbours' states, so its weight at the Fermi level can be too high.", "These states are calculated without spin–orbit coupling, which would split Pt 5d."], "values": {"filled_shells": {"Pt 5d": {"electrons_per_atom": 9.2, "centre_eV": -3.24, "lower_mark_eV": -5.2, "upper_mark_eV": -1.3}, "Zn 3d": {"electrons_per_atom": 10.0, "centre_eV": -7.17, "lower_mark_eV": -7.4, "upper_mark_eV": -6.9}, "As 4s": {"electrons_per_atom": 1.7, "centre_eV": -11.11, "lower_mark_eV": -12.0, "upper_mark_eV": -6.2}, "As 4p": {"electrons_per_atom": 4.5, "centre_eV": -2.91, "lower_mark_eV": -5.7, "upper_mark_eV": -0.6}}, "states_at_the_fermi_level_per_eV_per_atom": 0.3, "mean_states_per_eV_per_atom_in_ranges_from_the_fermi_level": {"−1.5 to 0 eV": 0.56, "−0.3 to 0 eV": 0.44, "0 to 0.3 eV": 0.23, "0 to 1.5 eV": 0.12}, "shares_at_the_fermi_level_percent": {"As 4p": 45, "Pt 5d": 32, "Ca 3d": 15, "As 4s": 2, "the rest": 7}, "states_at_the_fermi_level_per_eV_per_atom_of_its_element": {"Ca 3d": 0.16, "Pt 5d": 0.53, "Zn 3d": 0.002, "As 4s": 0.012, "As 4p": 0.37}}, "structure": {"cell": {"a": 4.187, "c": 15.412}, "sites": [["Ca", "1a", 0, 0, 0], ["Ca", "2c", 0, 0, 0.2734], ["Pt", "2d", "1/3", "2/3", 0.1351], ["Zn", "2d", "1/3", "2/3", 0.5594], ["As", "2d", "1/3", "2/3", 0.3919], ["As", "2d", "1/3", "2/3", 0.8602]], "relaxed_in": "r²SCAN", "starting_structure": "a calculated one, made by putting other elements into a structure from the Materials Project or the Crystallography Open Database and relaxing it with the learned potential PET-OMat"}, "ground_state": {"method": "r²SCAN", "program": "our DFT code", "energy_above_hull_meV_per_atom": 30, "magnetic_order": "none"}, "notes_on_the_results": {"notes": ["Within 1.5 eV of the Fermi level the density of states, per eV and atom and averaged over about 0.1 eV, is highest (0.79) at −1.30 eV. It stays above half of that from −1.98 to −0.73 eV, which reaches beyond those 1.5 eV. Within 1.5 eV of the Fermi level it is lowest (0.070) at +1.25 eV."]}, "run_times": {"this_property": ["Our DFT code, r²SCAN single point with density of states, 2 runs (11 atoms, 300 k-points, 1,620-point k-mesh for the density of states): 21 to 24 s each on 16 vCPUs (AMD EPYC).", "Of these, the runs added for the analysis of the shells (methods run: r²SCAN) used 5.6 vCPU-minutes.", "Of these, the runs added for the analysis of the Fermi level (methods run: r²SCAN) used 6.4 vCPU-minutes.", "A calculation may also rest on runs that weren't added for it."]}}